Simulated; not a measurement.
{"property": "XPS core-level shifts at a defect", "host": "bulk 2H-MoS₂", "formula": "MoS2", "space_group": "P6_3/mmc", "defect": "Ta on a site of Mo next to a vacancy of S", "symbol": "Ta_Mo–v_S(-1)", "charge": -1, "series": ["Core-level shifts of Ta in bulk 2H-MoS₂", "Core-level shifts of the host's atoms around a guest on a site of Mo next to a vacancy of S in bulk 2H-MoS₂"], "method": "Every value is calculated by DFT, and not measured, in the plane-wave PAW program VASP 6.6.1. The cell has 120 sites, on the measured lattice (Physical Review B 65, 0921051, 2002), with one mean-value k-point, a cutoff of 320 eV and the PAW files Mo_sv, S_GW and Ta_pv. The start is the lowest state of this charge in an earlier search of many sites, shapes and spins, in r²SCAN and HSE06. Its relaxation is in the meta-GGA r²SCAN, as a closed shell. That state's bonds, charges and core levels are used to choose at most three atoms, within 5.5 Å of the defect. On that structure, r²SCAN, the screened hybrid HSE06 and the GGA PBEsol give each one's binding energy as the difference of two total energies (ΔSCF), without and with a whole core hole. Its electron leaves the cell, the valence electrons relax, and the atoms and the other core electrons are held. The hole has no spin, and there is no spin–orbit coupling. Such an energy holds a constant of the PAW file, so only its shift is given, from a reference in the same supercell. Our own code aligns each cell with the perfect one by its far atoms' core levels, and takes out the potential of a charged defect's images, as Kumagai and Oba's point charges (Phys. Rev. B 89, 195205) in the crystal's calculated static permittivity. Bader charges are from critic2, with the smooth valence density summed in the whole density's basins, so they can differ from all-electron ones. The warm-ups start from neutral atoms' density, which in a charged cell draws a harmless warning from VASP's mixer (BRMIX).", "definitions": "A positive shift is to a higher binding energy. It's that between two peaks of one sample, with one Fermi level, in the limit of few defects. A defect that moves the Fermi level also moves all the peaks together, which isn't counted. A charged defect's own potential is counted, with no screening by free carriers or by a nearby defect of the other sign. The initial-state part is from the Kohn–Sham core level in the ground state, and the screening part is the rest, which is negative where the electrons screen the hole better than at the reference. The final state is the one that an SCF with a closed shell reached, and there are no satellites, widths or intensities. Few atoms lie beside a dilute defect, so a shift doesn't show that its peak could be seen. A small v is a vacancy.", "lab_check": "This method missed its lab check, whose mark was a mean miss of 25%. On 36 shifts of a host's atom with one or two known bonds changed, r²SCAN's mean miss was 0.63 eV, or 56% of the measured shifts' mean size (59% in HSE06 and 52% in PBEsol). Of the 34 that were measured at 0.3 eV or more, it gave 33 the right sign and 1 almost no shift, but it gave the smaller shift of Si–H in silicon the wrong sign. All are lines of O, C, Si, Ge or As, so no metal's line was checked, and none was measured at a lone defect in a bulk crystal. They are of the same bond at a surface, at an interface or in a film, where its strain, screening and charge differ. Our shift was too large in 13 of the 14 where our defect was charged (mostly O–H), and too small in 15 of the 22 where it was neutral. On 6 shifts between two forms of a guest, mostly in heavily doped or implanted samples, r²SCAN's mean miss was 2.55 eV (89%), with every sign right. Most of that miss is from two shifts in SiO₂ between forms of opposite charge, which it made about 2.5 times too large.", "known_error": "In our tests in r²SCAN, a cell about twice as large moved 35 shifts at 16 charged defects by a mean 0.02 eV (1.5% of their mean size) and at most 0.08, and 12 shifts at 6 neutral ones by a mean 0.04 eV (6%) and at most 0.15, at a deep defect in silicon. A cutoff of 600 eV with harder PAW files for the light elements moved 20 shifts by a mean 0.01 eV (0.7%). Like atoms' core levels in the perfect cells differ by up to 0.04 eV, and mostly by under 0.01, so a shift of under 0.1 eV means little. Searching 61 defects again, with three times the random moves, found a lower state at 7 of their 183 stable charges (4%).", "notes": ["Any electrons in the empty site are counted in its neighbours' Bader charges, and can be shared out unevenly among like atoms, so only their sum is reliable.", "In our test on one pair of gas molecules, the frozen core of this PAW file for Ta made the Ta 4f shift 16% larger than all-electron ΔSCF's in PySCF.", "In our tests on a few gas molecules, the frozen core of this PAW file for S made S 2p shifts about 6% larger than all-electron ΔSCF's in PySCF.", "In our test on one pair of gas molecules, the frozen core of this PAW file for Mo made the Mo 3d shift 7% larger than all-electron ΔSCF's in PySCF."], "lines": [{"line": "Ta 4f", "atom": "Ta1", "which": "the defect's own Ta", "neighbours_in_r²SCAN": "5 S at 2.41 to 2.43 Å and 2 Mo at 3.08 Å", "Bader_charge_in_r²SCAN_e": 1.59, "against": "the line of Ta_Mo(-1) in the same crystal", "shift_eV": {"r²SCAN": 0.06, "HSE06": 0.08, "PBEsol": 0.06}, "agreement_between_methods": "The three methods agree that it's within 0.1 eV of zero. They span 0.02 eV.", "parts_in_r²SCAN_eV": {"initial_state": 0.12, "screening": -0.06}, "alignment_and_images_included_in_r²SCAN_eV": -0.08, "reference_sites_in_r²SCAN": [{"neighbours": "6 S at 2.44 Å", "Bader_charge_e": 1.74}]}, {"line": "S 2p", "atom": "S4", "which": "the S whose bonds the defect changes most, or one of several such, which is on or near a site of its own, 2.4 Å from the nearest part of the defect", "neighbours_in_r²SCAN": "2 Mo at 2.38 Å and 1 Ta at 2.41 Å", "Bader_charge_in_r²SCAN_e": -0.75, "against": "the line of S in the perfect crystal", "shift_eV": {"r²SCAN": -0.68, "HSE06": -0.7, "PBEsol": -0.67}, "agreement_between_methods": "The three methods agree on the sign. They span 0.03 eV, or 4% of their mean size.", "parts_in_r²SCAN_eV": {"initial_state": -0.79, "screening": 0.11}, "alignment_and_images_included_in_r²SCAN_eV": -0.39, "reference_sites_in_r²SCAN": [{"neighbours": "3 Mo at 2.40 Å", "Bader_charge_e": -0.62}]}, {"line": "Mo 3d", "atom": "Mo3", "which": "the Mo whose bonds the defect changes most, or one of several such, which is on or near a site of its own, 2.4 Å from the nearest part of the defect", "neighbours_in_r²SCAN": "5 S at 2.38 to 2.40 Å", "Bader_charge_in_r²SCAN_e": 1.0, "against": "the line of Mo in the perfect crystal", "shift_eV": {"r²SCAN": -0.69, "HSE06": -0.7, "PBEsol": -0.66}, "agreement_between_methods": "The three methods agree on the sign. They span 0.04 eV, or 6% of their mean size.", "parts_in_r²SCAN_eV": {"initial_state": -0.61, "screening": -0.08}, "alignment_and_images_included_in_r²SCAN_eV": -0.38, "reference_sites_in_r²SCAN": [{"neighbours": "6 S at 2.40 Å", "Bader_charge_e": 1.24}]}], "structure_in_r²SCAN": {"shape": "One Ta lies on a 6-fold site of Mo, with 5 S at 2.41 to 2.43 Å and 2 Mo at 3.08 Å. A 3-fold site of S is empty, 2.38 Å from the Ta.", "largest_force_eV_per_Å": 0.03, "triplet_above_the_closed_shell_at_this_structure_and_k_point_eV": 0.89, "nearest_and_most_shifted_atoms": {"columns": "atom, x, y and z (Å from the defect's middle), Bader charge (e), and initial-state shift (eV; Mo 3d, S 2p and Ta 4f) from its own site in the perfect crystal, or for one of the defect's own atoms from its reference", "rows": ["Ta1 0.766 0.444 -0.797 +1.59 +0.12", "Mo2 -0.785 -2.221 -0.808 +1.02 -0.61", "Mo3 -2.318 0.435 -0.805 +1.00 -0.61", "S4 -0.792 -0.453 -2.398 -0.75 -0.79", "S5 0.829 2.314 -2.332 -0.71 -0.61", "S6 2.417 -0.433 -2.334 -0.71 -0.61", "S7 0.782 2.271 0.806 -0.74 -0.65", "S8 2.360 -0.456 0.803 -0.74 -0.65", "S9 0.771 -3.112 0.782 -0.66 -0.40", "S10 -2.314 2.228 0.786 -0.66 -0.39", "S11 -2.325 -3.114 0.787 -0.66 -0.38", "S12 -3.860 -0.455 0.789 -0.66 -0.38", "Mo13 2.381 -2.275 -0.766 +1.21 -0.45", "Mo14 -0.783 3.203 -0.761 +1.21 -0.45", "Mo15 2.404 3.221 -0.735 +1.22 -0.47", "Mo16 3.994 0.474 -0.737 +1.22 -0.47"]}, "references": {"Ta_Mo(-1)": "One Ta lies on a 6-fold site of Mo, with 6 S at 2.44 Å."}, "primitive_cell_Å": ["3.1690 0.0000 0.0000", "-1.5845 2.7444 0.0000", "0.0000 0.0000 12.3240"], "supercell_matrix": [[4, 0, 0], [0, -1, -1], [3, 5, 0]], "nearest_image_Å": 12.7}, "run_times": ["r²SCAN relaxation in VASP, with core levels and a triplet's single point, 2 runs (119 to 120 atoms): 502 to 657 s each on 16 vCPUs (AMD EPYC).", "r²SCAN relaxation of the perfect cell in VASP, with core levels (120 atoms): 196 s on 16 vCPUs (AMD EPYC).", "r²SCAN single point in VASP, and its Bader charges in critic2, 3 runs (119 to 120 atoms): 137 to 232 s each on 16 vCPUs (AMD EPYC, Intel Xeon).", "r²SCAN single points without a core hole and with each, in VASP, from a semilocal warm-up, 4 runs (119 to 120 atoms): 333 to 1,378 s each on 16 vCPUs (AMD EPYC, Intel Xeon).", "HSE06 single point without a core hole, in VASP, from a semilocal warm-up, 3 runs (119 to 120 atoms): 790 to 1,398 s each on 16 vCPUs (AMD EPYC).", "HSE06 single point with a core hole, in VASP, from a semilocal warm-up, 6 runs (119 to 120 atoms): 736 to 1,079 s each on 16 vCPUs (AMD EPYC, Intel Xeon).", "PBEsol single points without a core hole and with each, in VASP, from a semilocal warm-up, 4 runs (119 to 120 atoms): 154 to 764 s each on 16 vCPUs (AMD EPYC, Intel Xeon).", "PBEsol single point without a core hole, in VASP, from a semilocal warm-up (120 atoms): 152 s on 16 vCPUs (AMD EPYC)."]}